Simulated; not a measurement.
{"formula": "W2Mn2Fe2GaAl", "space_group": "P-4m2", "property": "plasma frequency and Fermi velocity", "method": {"name": "r²SCAN", "program": "The DFT code and BoltzTraP2 26.3.1", "known_error": "In our tests on 28 metals, its plasma frequencies missed the measured ones by 13% in the median and were mostly too high, most of all in the magnets Fe and FeSn, at 1.7 and 2.6 times the measured."}, "notes": ["BoltzTraP2 interpolated the bands from 324 irreducible k-points. The sums over the Fermi surface are at 300 K, without spin–orbit coupling. The plasma frequency is Drude's, unscreened. All electrons are taken to have one mean free path λ, which isn't calculated. Correlations that make electrons heavier are left out.", "These are the figures of the magnetic order that is given, and can change much with that order.", "The remaining notes are on the crystal's structure and ground state.", "r²SCAN puts the magnetic metals Cr, Fe and Co too low in energy beside many of their compounds, so one that has been made can seem unstable, most of all where that element is among its competing phases.", "r²SCAN can give a metal moments that are too large, or that the real one lacks, and can choose the wrong order."], "values": {"plasma_frequency_eV": 2.94, "rms_fermi_velocity_1e5_m_per_s": 3.93, "resistivity_times_mean_free_path_1e-16_ohm_m2": 23.1, "lowest_plasma_frequency_eV": 1.57, "highest_plasma_frequency_eV": 3.42, "resistivity_times_mean_free_path_along_best_axis_1e-16_ohm_m2": 17.3, "resistivity_times_mean_free_path_along_worst_axis_1e-16_ohm_m2": 70.4}, "structure": {"cell": {"a": 4.222, "c": 5.941}, "sites": [["W", "1a", 0, 0, 0], ["W", "1c", 0.5, 0.5, 0.5], ["Mn", "2g", 0, 0.5, 0.25], ["Fe", "2g", 0, 0.5, 0.7495], ["Ga", "1b", 0.5, 0.5, 0], ["Al", "1d", 0, 0, 0.5]], "relaxed_in": "r²SCAN", "starting_structure": "a calculated one from the Open Quantum Materials Database"}, "ground_state": {"method": "r²SCAN", "program": "dft", "energy_above_hull_meV_per_atom": 129, "magnetic_order": "antiferromagnetic"}, "notes_on_the_results": {"notes": ["The plasma frequency is 3.42 eV in the ab plane and 1.57 along c, with a root mean square of 2.94. On their own k-mesh, these sums have 0.28 states per eV and atom at the Fermi level.", "The resistivity times λ is 17.3 × 10⁻¹⁶ Ω m² in the ab plane and 70.4 along c, with a harmonic mean of 23.1."]}, "run_times": {"this_property": ["r²SCAN single point with band energies, 3 runs (8 atoms, 810 k-points, spin-polarised): from 21 s (bands at 147 k-points) to 38 s (bands at 320 k-points) on 16 vCPUs (AMD EPYC), summing to 88 s.", "BoltzTraP2, band interpolation and Boltzmann transport, 2 runs (8 atoms, 12 bands): 6 s (147 irreducible k-points) and 7 s (324 irreducible k-points) on 4 vCPUs (Intel Xeon).", "Together these used 24 vCPU-minutes."]}}